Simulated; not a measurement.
{"formula": "La2Pt4Ga3Sn", "space_group": "P-4m2", "property": "orbital make-up of the electronic states", "method": {"name": "r²SCAN, with Löwdin's projections of the states", "program": "our DFT code", "known_error": "In our tests on 61 crystals, our DFT code and VASP agreed within 0.05 eV on a centre and 1 point on a share nine times in ten, but another choice of orbitals often changes a share by 10 to 60% of itself, and typically moves a centre by 0.1 eV, or by 0.3 for an early metal's d and 0.7 for a metal's p."}, "notes": ["Our DFT code projects the states on free atoms' orbitals, made orthogonal by Löwdin's method, and our own script averages over energy, so counts and shares are approximate.", "A shell's centre is the mean energy of the middle 80% of its filled states, over all its element's atoms, and its marks are the means around their 10% and 90% points. Its count includes its share of the bonds, so a formally empty shell has one too.", "Energies are from the Fermi level, and states are counted down to −12 eV, or −17 for La 5d, Ga 4s, Ga 4p, Sn 5s and Sn 5p. A shell may have gaps between its marks, so its centre is a mean and needn't be a level. Weight in a distant band can pull a mark far out, and the centre too.", "Densities of states are of both spins, and are converged to about 5%, except beside narrow peaks and in dips. Those at the Fermi level are averaged over about 0.1 eV, so beside a steep edge they take in its tail.", "The rest of the states lies in shells that aren't named, such as most elements' outer s, or in no orbital, as between the atoms. Most metals' empty p shells aren't projected on, so their neighbours' counts and shares take in part of that weight.", "The d shell of La is wide enough to take in part of the neighbours' states, so its weight in the filled states and at the Fermi level can be too high.", "The f shell of La is empty in the free atom, so its count is mixed in from other states, and its weight in the filled states and at the Fermi level depends much on the projection.", "These states are calculated without spin–orbit coupling, which would split Pt 5d and Sn 5p."], "values": {"filled_shells": {"La 5d": {"electrons_per_atom": 2.0, "centre_eV": -2.76, "lower_mark_eV": -7.1, "upper_mark_eV": -0.3}, "La 4f": {"electrons_per_atom": 0.2, "centre_eV": -2.04, "lower_mark_eV": -4.9, "upper_mark_eV": -0.2}, "Pt 5d": {"electrons_per_atom": 9.0, "centre_eV": -3.56, "lower_mark_eV": -5.1, "upper_mark_eV": -2.0}, "Ga 4s": {"electrons_per_atom": 1.2, "centre_eV": -6.82, "lower_mark_eV": -8.9, "upper_mark_eV": -1.6}, "Ga 4p": {"electrons_per_atom": 2.1, "centre_eV": -3.29, "lower_mark_eV": -6.4, "upper_mark_eV": -0.5}, "Sn 5s": {"electrons_per_atom": 1.3, "centre_eV": -7.96, "lower_mark_eV": -10.0, "upper_mark_eV": -2.3}, "Sn 5p": {"electrons_per_atom": 2.6, "centre_eV": -3.49, "lower_mark_eV": -7.0, "upper_mark_eV": -0.5}}, "states_at_the_fermi_level_per_eV_per_atom": 0.49, "mean_states_per_eV_per_atom_in_ranges_from_the_fermi_level": {"−1.5 to 0 eV": 0.49, "−0.3 to 0 eV": 0.58, "0 to 0.3 eV": 0.49, "0 to 1.5 eV": 0.46}, "shares_at_the_fermi_level_percent": {"Ga 4p": 28, "La 5d": 27, "Pt 5d": 23, "Sn 5p": 6, "Ga 4s": 4, "La 4f": 3, "the rest": 9}, "states_at_the_fermi_level_per_eV_per_atom_of_its_element": {"La 5d": 0.67, "La 4f": 0.078, "Pt 5d": 0.28, "Ga 4s": 0.061, "Ga 4p": 0.46, "Sn 5s": 0.017, "Sn 5p": 0.29}}, "structure": {"cell": {"a": 4.434, "c": 10.333}, "sites": [["La", "2g", 0, 0.5, 0.2446], ["Pt", "1a", 0, 0, 0], ["Pt", "1b", 0.5, 0.5, 0], ["Pt", "2g", 0, 0.5, 0.6395], ["Ga", "1c", 0.5, 0.5, 0.5], ["Ga", "2g", 0, 0.5, 0.8791], ["Sn", "1d", 0, 0, 0.5]], "relaxed_in": "r²SCAN", "starting_structure": "a calculated one from the Alexandria database"}, "ground_state": {"method": "r²SCAN", "program": "our DFT code", "energy_above_hull_meV_per_atom": 5, "magnetic_order": "none"}, "notes_on_the_results": {"notes": ["Within 1.5 eV of the Fermi level the density of states, per eV and atom and averaged over about 0.1 eV, is highest (0.70) at −0.30 eV. Within 1.5 eV of the Fermi level it is lowest (0.34) at the lower end of that range."]}, "run_times": {"this_property": ["Our DFT code, r²SCAN single point with density of states (10 atoms, 256 k-points, 1,575-point k-mesh for the density of states): 42 s on 16 vCPUs (AMD EPYC)."]}}